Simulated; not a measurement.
{"formula": "Sr3Al2Ge2", "space_group": "C2/m", "property": "relaxed structure and formation energy", "method": {"name": "r²SCAN", "program": "dft", "known_error": "On alloys and other crystals with few anions or none in our tests, it missed measured formation enthalpies by 0.05 eV per atom and volumes by 1.5% on average. Its competing phases and elements may have used any of our builds. Put on one zero, their energies agreed within 0.13 meV per atom in nine of ten, but about one magnetic run in fifty ended in another state."}, "notes": ["A learned potential took the relaxation's first steps, and DFT finished it. No distortion of lower symmetry was looked for, except any that an order of spins or orbitals brings, so the crystal may be unstable against one.", "The hull is built from a list of measured and predicted phases of these elements, in the same method. Most of those were relaxed by a learned potential and then loosely by DFT, which in a few left the potential's cell as it was.", "The states at the Fermi level are averaged over about 0.1 eV.", "A label such as Sr1 counts that element's sites, in the structure's order.", "The formation energy is relative to fcc Sr (ferromagnetic in r²SCAN, unlike the real metal; the moments lower that metal by about 8 meV per Sr atom), fcc Al and diamond Ge."], "values": {"formation_energy_eV_per_atom": -0.505, "energy_above_hull_meV_per_atom": 97, "cohesive_energy_eV_per_atom": 3.41, "band_gap_eV": 0.0, "states_at_fermi_level_per_eV_per_atom": 0.36, "unenhanced_sommerfeld_coefficient_mJ_per_K2_per_mol_of_atoms": 0.86, "density_g_per_cm3": 3.81, "volume_Å3_per_atom": 28.79, "magnetic_order": "none", "dimensions_of_bonding": 3, "is_polar": false, "nearest_neighbours_Å": {"Al–Ge": 2.53, "Sr–Ge": 3.21, "Sr–Al": 3.31}, "neighbours": {"Sr1": "6 Al (2 at 3.41 and 4 at 3.46 Å) and 4 Ge at 3.58 Å", "Sr2": "5 Ge (2 at 3.21, 2 at 3.38 and 1 at 3.45 Å), 3 Al (1 at 3.31 and 2 at 3.38 Å) and 3 Sr (1 at 3.75 and 2 at 3.92 Å)", "Al": "1 Ge at 2.53 Å, 2 Al at 2.68 Å and 6 Sr at 3.31 to 3.46 Å", "Ge": "1 Al at 2.53 Å, 1 Ge at 2.79 Å (Al–Ge–Ge 108°) and 7 Sr at 3.21 to 3.58 Å"}, "lowest_mixture_of_other_formulas": [{"formula": "SrAlGe", "space_group": "P-6m2", "share_of_atoms": 0.429, "formation_energy_eV_per_atom": -0.557, "structure_is_from": "the Materials Project"}, {"formula": "Sr2Ge", "space_group": "Pnma", "share_of_atoms": 0.286, "formation_energy_eV_per_atom": -0.649, "structure_is_from": "the Materials Project"}, {"formula": "Sr2Al3Ge", "space_group": "Pmm2", "share_of_atoms": 0.286, "formation_energy_eV_per_atom": -0.431, "structure_is_from": "Alexandria"}], "energy_above_that_mixture_meV_per_atom": 42}, "structure": {"cell": {"a": 11.77, "b": 4.643, "c": 8.201, "beta": 115.94}, "sites": [["Sr", "2a", 0, 0, 0], ["Sr", "4i", 0.177, 0, 0.622], ["Al", "4i", 0.308, 0, 0.0704], ["Ge", "4i", 0.4796, 0, 0.6553]], "relaxed_in": "r²SCAN", "before_relaxation": {"source": "a calculated one from the Alexandria database", "space_group": "C2/m", "cell": {"a": 11.807, "b": 4.652, "c": 8.214, "beta": 115.73}, "sites": [["Sr", "2a", 0, 0, 0], ["Sr", "4i", 0.1785, 0, 0.624], ["Al", "4i", 0.3076, 0, 0.0702], ["Ge", "4i", 0.479, 0, 0.6545]]}}, "notes_on_the_results": {"notes": ["The crystal lies 97 meV per atom above another structure of this formula, one from the Materials Project in space group Immm. That structure has a formation energy of −0.602 eV per atom and 28.3 Å³ per atom, and is listed with 7 atoms in its primitive cell. On its own mesh of k-points, that structure's gap is zero in r²SCAN. The Materials Project or the COD lists a sample in that space group.", "No moments survive from a start with parallel spins."]}, "run_times": {"relaxation_and_ground_state": ["The learned potential PET-MAD, first guess at the structure, which DFT may not use (7 atoms): 11 s on 4 vCPUs (Intel Xeon).", "r²SCAN single point, 3 runs (7 atoms): from 8 s (192 k-points, light settings) to 21 s (192 k-points, spin-polarised, light settings) on 4 vCPUs (Intel Xeon), summing to 46 s.", "r²SCAN single point (7 atoms, 450 k-points): 9 s on 16 vCPUs (Intel Xeon).", "r²SCAN relaxation (7 atoms, 200 k-points, 5 steps): 7 s on 16 vCPUs (AMD EPYC).", "r²SCAN single point with band energies (7 atoms, 240 k-points, bands at 314 k-points): 8 s on 16 vCPUs (Intel Xeon).", "Together these used 10 vCPU-minutes."]}}